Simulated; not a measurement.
{"material": "amorphous InGaZnO₄", "defect": "Mg in place of Zn", "method": "These results are calculated by density functional theory, in the hybrid HSE06 unless a key names another functional. The film is modelled by 6 periodic cells, with no surface, which were chosen from 8 for a low energy and a wide gap. First the learned potential PET-MAD-S 1.6 quenched them from the melt at about 60 K/ps, with springs to keep hot anions from pairing. r²SCAN then aged each by keeping whichever of over 100 local disturbances lowered it, and r²SCAN+rVV10 relaxed it to zero stress. Plain r²SCAN then relaxed its atoms once more. Each site is a random Zn atom of a cell. The film only relaxes about the defect, and isn't melted or annealed with it, so an impurity that was there during growth may be bonded otherwise. Our plane-wave PAW DFT code relaxed each charge at fixed volume and spin, first in r²SCAN (500 eV) from distorted starts and from the neighbouring charges' structures, and then in HSE06 (450 eV) from the best of those, at the k-point (¼, ¼, ¼), with Γ too for the band edges. Spin–orbit coupling and zero-point motion are left out. Charged cells have Kumagai and Oba's correction, and vertical levels that of Gake et al., both in our own code, with the film's dielectric constants from perturbation theory in r²SCAN, at Γ in one to three of its cells.", "known_error": "In our tests, mostly on vacancies, H and main-group guests in oxides and nitrides, a site's thermodynamic level in HSE06 moved by 0.05 eV in VASP at the same structures (root mean square), by 0.2 in a cell four times as large, and by 0.2 with 60% more starts, which moved a mean of six sites by 0.1. Most hardly moved, and a few by 1 eV or more. Those starts moved HSE06's vertical levels by 0.4 eV, and formation energies in both HSE06 and r²SCAN by 0.2, apart from two sites in Si₃N₄. Where we compared them, HSE06's gaps of such cells lay from about 1.5 eV under measured ones (SiO₂ and AlN) to about 1 over (Nb₂O₅), so whether a level near an edge is in a real film's gap isn't settled.", "check_against_measurements": "In HSE06, eleven vertical levels in amorphous oxides were 0.9 eV from measured absorption, photoemission and detrapping energies (root mean square), which misses our bar of 0.6, though an absorption also has the attraction that these leave out. The error in a change was 1.2 eV, against 2.1 for predicting none. HSE06's thermodynamic levels in two silicate glasses failed against redox potentials in melts: under 80% of pairs were in order, and changes were worse than predicting none. A melt compensates each charge and these cells don't, and the errors follow the defect's charge, by about 1 eV for each unit.", "definitions": "A level is the Fermi level at which two relaxed charges are equal in energy, whatever barrier lies between them. A vertical level keeps the atoms of its first charge, and has no attraction between electron and hole. Each method's edges are its own highest filled and lowest empty levels of the same cell with nothing added. They can be tail states, and they and the film's own traps can lie on the miscoordinated atoms that a fast quench leaves. U is the level at which a charge gains an electron less that at which it loses one. It is given only at sites where every carrier is on or beside the defect, and the spin on the Mg changes in both steps with no bond between anions made or broken, so its mean needn't be the difference of the mean levels. A carrier counts as spread if under about half of it lies in a sphere of 15 atoms' volume. So small a cell can't hold a shallow, hydrogen-like state. A state with no unpaired electron is spin-restricted. Each method has its own state of each charge, which is the lowest that it found, except that one with a spread carrier has to be 0.7 eV lower to count, and one with a carrier trapped elsewhere 0.5 eV. Charges that weren't tried can be lower, as the film itself can trap further carriers. A bond is any contact within 0.45 Å of the covalent radii's sum that no third atom bridges at over 80°. Formation energies have the Fermi level at the method's own valence edge, and exchange atoms with hcp Mg and hcp Zn. They leave out what the glass itself gained, where undoing the defect shows a gain. If the Mg held all the change, its formal valence would be the charge plus 2.", "charges_tried": ["+1", "0", "−1"], "sites": 6, "levels": [{"charges": "+1/0", "above_valence_edge_in_hse06_ev": {"mean": 0.53, "standard_deviation": 0.16, "sites": 6}, "below_conduction_edge_in_hse06_ev": {"mean": 2.16, "standard_deviation": 0.24, "sites": 6}, "above_valence_edge_by_site_in_hse06_ev": [0.49, 0.41, 0.55, 0.61, 0.78, 0.34], "above_valence_edge_where_all_carriers_are_on_or_beside_the_defect_in_hse06_ev": {"mean": 0.5, "standard_deviation": 0.14, "sites": 3}, "above_valence_edge_in_r2scan_ev": {"mean": -0.14, "standard_deviation": 0.16, "sites": 6}, "notes_on_hse06": ["At 3 of the 6 sites a carrier lies mainly on the film's atoms beyond the defect's first neighbours at charge +1, in a trap that the film has anyway or that the defect made.", "At 3 of the 6 sites the spin changes on the atoms beside the Mg, and hardly on the Mg itself."]}, {"charges": "0/−1", "above_valence_edge_in_hse06_ev": null, "below_conduction_edge_in_hse06_ev": null, "above_valence_edge_by_site_in_hse06_ev": [null, null, null, null, null, null], "notes_on_hse06": ["At all 6 sites there is no value, as a carrier is spread over the cell at charge −1."]}], "vertical_levels": [{"from_charge": "+1", "to_charge": "0", "above_valence_edge_in_hse06_ev": {"mean": 1.95, "standard_deviation": 0.2, "sites": 3}, "below_conduction_edge_in_hse06_ev": {"mean": 0.8, "standard_deviation": 0.21, "sites": 3}, "above_valence_edge_by_site_in_hse06_ev": [null, null, 2.0, 2.13, null, 1.74], "notes_on_hse06": ["At 3 of the 6 sites there is no value, as a carrier lay away from the defect, the orbital nearest the gap wasn't the defect's, the changed state wasn't found on it, or a calculation failed. The mean leaves such sites out."]}], "states_in_hse06": [{"charge": "+1", "sites_by_where_its_carriers_lie": {"some trapped elsewhere in the film": 3, "on or beside the defect": 3}, "sites_where_it_is_the_lowest_of_the_charges_tried_somewhere_in_the_gap": 6, "sites_by_unpaired_electrons": {"1": 6}, "sites_by_element_with_most_spin": {"O": 6}, "the_guests_spin_and_bonds_are_of": "the 3 of these sites with no carrier elsewhere", "spin_on_the_added_Mg_where_the_state_has_unpaired_electrons": {"mean": 0.0, "standard_deviation": 0.0, "sites": 3}, "bonds_of_the_added_Mg": {"O": {"mean_number": 5.3, "mean_length_angstrom": 2.08}}, "formation_energy_in_r2scan_ev": {"mean": -2.49, "standard_deviation": 0.23, "sites": 6}}, {"charge": "0", "sites_where_it_is_the_lowest_of_the_charges_tried_somewhere_in_the_gap": 6, "sites_by_unpaired_electrons": {"0": 6}, "bonds_of_the_added_Mg": {"O": {"mean_number": 4.8, "mean_length_angstrom": 2.05}}, "formation_energy_in_r2scan_ev": {"mean": -2.62, "standard_deviation": 0.1, "sites": 6}}, {"charge": "−1", "sites_by_where_its_carriers_lie": {"some spread over the cell": 6}, "sites_where_it_is_the_lowest_of_the_charges_tried_somewhere_in_the_gap": 0}], "film": {"cells": 6, "atoms_in_a_cell": {"Ga": 15, "In": 15, "O": 60, "Zn": 15}, "atoms_of_all_its_cells_by_number_of_bonds_in_r2scan": {"Ga": {"4": 48, "5": 37, "6": 5}, "In": {"5": 43, "6": 47}, "O": {"2": 1, "3": 147, "4": 210, "5": 2}, "Zn": {"3": 1, "4": 60, "5": 28, "6": 1}}, "density_in_r2scan_rvv10_g_per_cm3": 6.09, "static_dielectric_constant_in_r2scan": 12.78, "electronic_dielectric_constant_in_r2scan": 4.14, "gap_in_hse06_ev": 2.69, "gap_in_r2scan_ev": 1.5, "cells_found_to_trap_one_hole_stably_with_nothing_added_in_hse06": "6 of 6", "level_of_that_hole_above_valence_edge_in_hse06_ev": {"mean": 0.62, "standard_deviation": 0.11, "sites": 6}, "cells_found_to_trap_one_electron_stably_with_nothing_added_in_hse06": "0 of 6"}, "run_times": ["a batch of r²SCAN relaxations in our DFT code, 74 runs (105 atoms): 16 to 874 s each on 16 vCPUs (AMD EPYC).", "a batch of r²SCAN single points in our DFT code, 6 runs (105 atoms): 10 to 14 s each on 16 vCPUs (AMD EPYC).", "a batch of HSE06 relaxations in our DFT code, 34 runs (105 atoms): 78 to 3,035 s each on 16 vCPUs (AMD EPYC).", "a batch of HSE06 single points in our DFT code, 9 runs (105 atoms): 35 to 117 s each on 16 vCPUs (AMD EPYC)."]}